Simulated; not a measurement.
{"formula": "HfPd3", "space_group": "P6_3/mmc", "property": "relaxed structure and ground state", "method": {"name": "revPBE+D3", "program": "dft", "in_general": "The crystal is relaxed with density functional theory in a plane-wave PAW code, using revPBE+D3, with spin. That is revPBE, a GGA functional, with the D3(BJ) correction for dispersion forces. DFT starts from a learned potential's guess (PET-MAD or PET-OMat) where that lies near the starting structure, and from the starting structure too where the guess goes far. A few collinear magnetic orders are tried wherever a moment survives, and the relaxation keeps the starting symmetry unless such an order lowers it. All this is at 0 K, for perfectly ordered crystals, without zero-point energy, spin–orbit coupling or a Hubbard U."}, "structure": {"cell": {"a": 5.576, "c": 9.144}, "sites": [["Hf", "2a", 0, 0, 0], ["Hf", "2c", "1/3", "2/3", 0.25], ["Pd", "6g", 0.5, 0, 0], ["Pd", "6h", 0.8311, 0.6622, 0.25]], "relaxed_in": "revPBE+D3", "starting_structure": "a measured one from the Crystallography Open Database", "before_relaxation": {"space_group": "P6_3/mmc", "cell": {"a": 5.595, "c": 9.192}, "sites": [["Hf", "2a", 0, 0, 0], ["Hf", "2c", "1/3", "2/3", 0.25], ["Pd", "6g", 0.5, 0, 0], ["Pd", "6h", 0.833, 0.666, 0.25]]}}, "values": {"volume_Å3_per_atom": 15.39, "density_g_per_cm3": 13.43, "formation_energy_eV_per_atom": -0.88, "band_gap_eV": 0.0, "magnetic_order": "none"}, "measured": ["Measured at an unlisted temperature: a = 5.595 Å and c = 9.192 Å (Transactions of the Metallurgical Society of AIME 215, 976, 1959; COD 1523506). The relaxed volume is 1.2% smaller. In the measured cell, the relaxed fractional coordinates put every atom within 0.02 Å of its measured place."], "notes_on_the_results": {"notes": ["Relaxed HfPd₃: space group P6_3/mmc, 16 atoms in the primitive cell, 15.39 Å³ per atom, 13.43 g/cm³", "Neighbours: Hf1 has 12 Pd (6 at 2.79 and 6 at 2.81 Å) [cuboctahedron]. Hf2 has 12 Pd (6 at 2.79 and 6 at 2.80 Å) [anticuboctahedron]. Pd1 has 8 Pd at 2.79 Å and 4 Hf (2 at 2.79 and 2 at 2.80 Å) [cuboctahedron]. Pd2 has 8 Pd (2 at 2.75, 4 at 2.79 and 2 at 2.83 Å) and 4 Hf (2 at 2.79 and 2 at 2.81 Å) [anticuboctahedron]. The shortest Hf–Hf distance is 3.95 Å.", "Formation energy: −0.880 eV per atom, from hcp Hf (space group P6_3/mmc) and fcc Pd (space group Fm-3m).", "Magnetism: no moments. No lower state came from starting with parallel spins.", "Band gap (revPBE+D3): none, so it is a metal. Its electrons could fill whole bands, but these overlap the next by at least 1.05 eV. The density of states at the Fermi level, averaged over about 0.1 eV, is 0.16 per eV per atom."]}, "run_times": {"this_calculation": ["revPBE+D3 single point, 5 runs (16 atoms): from 13 s (196 k-points, light settings) to 34 s (486 k-points) on 4 vCPUs (Intel Xeon), summing to 1.9 min.", "revPBE+D3 relaxation (16 atoms, 196 k-points, 6 steps): 37 s on 4 vCPUs (Intel Xeon).", "revPBE+D3 single point with band energies (16 atoms, 245 k-points, bands at 90 k-points): 11 s on 16 vCPUs (AMD EPYC).", "s-dftd3, D3 dispersion energies at several volumes (16 atoms): 2 s on 4 vCPUs (AMD EPYC).", "Together these used 13 vCPU-minutes."]}}